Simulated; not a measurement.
{"formula": "K2AgF3", "space_group": "Immm", "property": "band gap", "method": {"name": "HSE06, without phonons or spin–orbit coupling, but for the values that name the coupling", "program": "dft"}, "notes": ["Coordinates of k are in the reciprocal axes of the conventional cell."], "structure": {"cell": {"a": 3.668, "b": 5.21, "c": 10.833}, "sites": [["K", "4i", 0, 0, 0.3336], ["Ag", "2a", 0, 0, 0], ["F", "2d", 0.5, 0, 0.5], ["F", "4j", 0.5, 0, 0.1537]], "relaxed_in": "r²SCAN", "starting_structure": "a calculated one from the Alexandria database"}, "values": {"band_gap_eV": 4.14, "gap_type": "indirect", "valence_top_at": "zone-boundary point k = (0.5, 0.5, 0)", "conduction_bottom_at": "Γ", "least_direct_gap_eV": 4.27, "least_direct_gap_at": "Γ", "band_gap_with_spin_orbit_eV": 4.1}, "ground_state": {"method": "r²SCAN", "program": "dft", "energy_above_hull_meV_per_atom": 29, "band_gap_eV": 2.68, "magnetic_order": "none"}, "notes_on_the_results": {"notes": ["The gap with spin–orbit coupling is HSE06's, less the 0.04 eV that the coupling takes from the gap in r²SCAN on this structure."], "on_the_method": {"known_error": "In our tests on ten ionic halides to which it gave 4 to 6 eV, HSE06 was 1.1 to 2.6 eV narrower than the measured band gap."}}, "run_times": {"this_property": ["HSE06 single point with band energies (6 atoms, 135 k-points, bands at 5 k-points): 10 s on 16 vCPUs (AMD EPYC).", "r²SCAN+SOC single point with band energies (6 atoms, 96 k-points, with a search for the band edges over many further k-points): 8 s on 16 vCPUs (Intel Xeon).", "Together these used 4.8 vCPU-minutes.", "Of these, the runs added for a study of the band edges with spin–orbit coupling (methods run: r²SCAN+SOC) used 2.1 vCPU-minutes.", "A calculation may also rest on runs that weren't added for it."]}}